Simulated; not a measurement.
{"material": "amorphous SiO₂/largely crystalline HfO₂ with an oxide layer of 50% Ga and 50% Sn, at 3.6×10¹⁴ cations/cm²", "family": "thinner and thicker dipole layers between amorphous silica and largely crystalline hafnia", "design": {"dopant": "Sn", "codopant": "Ga", "share": 50, "cations": 4}, "added_cations_1e14_per_cm2": {"Ga": 1.81, "Sn": 1.81}, "method": "Learned potentials made this structure. NEP89 quenched the two films, and PET-MAD relaxed them, and then, with every mass set to 25 u, melted the middle of the stack at 5000 K, held it at 3200 K for 4.5 ps, cooled it to 1400 K in 9 ps and then to 100 K, and relaxed it. r²SCAN at 500 eV (PAW, Γ point, dipole correction) then relaxed it for up to 12 steps, towards 0.12 eV/Å. Atoms tagged 0 stayed where the potentials put them, and those tagged 2 moved as one body. The undoped stacks' and crystalline oxides' values were calculated beforehand in the DFT code, with the same PAW files. A threshold shift is the vacuum step of a blank, which is the same stack with a layer of HfO₂, less this stack's. The blank's layer has as many cations as this one. What HSE06 adds to the blank is taken from a blank with eight. No cell was tested for whether bonds still join the silica to the hafnia.", "check_against_measurements": "At this dose the method failed its check. With La, Al and Y, mean shifts from the blank were 0.165 V off, where predicting no shift gives 0.166, though the three came out in the measured order. From the stack with no layer, which wasn't the check's zero, they were 0.05 V off. The measured values were interpolated or scaled from other doses, and the other elements and quantities are unchecked at this one. No measured shift was compared for Ga. No measured shift was compared for Sn.", "limits": "There is no silicon channel, gate metal or fixed charge, and the layer was put at the interface by hand. The potentials have no explicit long-range electrostatics. PET-MAD's energies favour large dipoles more than r²SCAN's do, so it probably exaggerates differences between layers. The slab's free faces can set its gap. The melt's height is fixed by an assumed volume for each oxide, which the added thickness mostly repeats.", "note": "This is one small glass. Its step scatters from glass to glass by 0.6 to 1.2 V, depending on the layer, so only the mean of many is a prediction. A state's shares are as the DFT code divides it among the atoms, and another division would give other shares.", "zero_of_the_shifts": "The blank only adds HfO₂ to HfO₂, which should shift nothing, yet its vacuum step lies 0.21 ± 0.05 V from that of the stack with no layer, for an unknown cause. So the zero of these shifts is unsure by about that much, and those from the blank were mostly more negative than the measured ones.", "threshold_shift_of_all_cells_V": {"mean": 0.028, "standard_error": 0.079, "cells": 119, "mean_from_the_stack_with_no_layer": 0.277}, "r2SCAN": {"vacuum_step_hafnia_less_silica_eV": -1.835, "slab_gap_eV": 2.867, "highest_filled_state_shares": {"Si": 0.02, "O": 0.95, "Hf": 0.03, "Ga": 0.0, "Sn": 0.0}, "lowest_empty_state_shares": {"Si": 0.05, "O": 0.55, "Hf": 0.03, "Ga": 0.02, "Sn": 0.35}, "threshold_shift_V": -0.1, "largest_force_left_eV_per_angstrom": 1.869, "dopants": {"Ga": {"effective_coordination_number": 3.75, "oxygen_bond_angstrom": 1.859, "share_of_its_oxygens_on_Si": 0.43, "share_of_its_oxygens_on_Hf": 0.71}, "Sn": {"effective_coordination_number": 5.07, "oxygen_bond_angstrom": 2.042, "share_of_its_oxygens_on_Si": 0.78, "share_of_its_oxygens_on_Hf": 0.33}}, "Si_O_Si_bridges": 41, "oxygens_on_one_Si": 14, "O_O_bonds": 0}, "structure_from_the_learned_potentials": {"cell_angstrom": [10.5, 10.5, 28.0], "elements": "Si O O O O Si Si O O O Si O Si O O Si Si O Si Si O O O O O O O Si O O Si O O O O O O O Si O Si Si O O Si O Si O O O O Si O O O O Si O O O Si O O Si O O Si O O Si Si Si O Hf Hf O O O O O O O O Hf O Hf O O O O O Hf O Hf O Hf O O O O O Hf Hf O O Hf Hf O O O O O Hf Hf O O O O Hf Hf O O O O Hf Hf O O O O Hf Hf O O Hf Hf O Hf Hf O O O Hf O O Ga O Sn O O Ga O O Sn O", "tags": "00000101101101110010101010110010110000110110010101101101111000011010010022122212111111222121212112212111221211122211112212211211122222211221221111111111111", "positions_angstrom": [[2.89, 8.423, 5.945], [7.888, 6.806, 6.293], [8.286, 2.009, 7.271], [9.665, 8.575, 5.797], [4.387, 8.602, 5.369], [8.103, 5.357, 15.542], [6.776, 9.222, 8.826], [4.292, 3.931, 9.54], [6.604, 3.961, 12.854], [8.072, 8.752, 7.962], [10.339, 1.678, 13.009], [10.085, 8.004, 13.53], [1.938, 3.24, 7.012], [6.948, 10.444, 9.852], [1.282, 2.304, 13.312], [9.421, 5.193, 10.022], [1.843, 8.073, 8.486], [3.144, 2.26, 6.532], [7.357, 5.342, 12.524], [1.388, 6.0, 6.487], [5.696, 2.069, 10.708], [4.971, 0.527, 5.78], [3.128, 0.494, 12.578], [1.742, 9.541, 5.587], [10.106, 3.699, 9.968], [8.966, 5.626, 8.481], [8.33, 5.184, 11.212], [1.094, 7.596, 13.79], [0.643, 9.047, 7.945], [0.4, 2.81, 6.708], [9.808, 2.094, 10.131], [2.182, 4.626, 6.249], [5.104, 8.788, 11.853], [9.381, 5.788, 16.417], [7.006, 9.18, 5.534], [5.868, 2.868, 6.224], [1.496, 6.551, 8.018], [10.315, 5.756, 6.189], [2.725, 2.052, 12.564], [6.447, 7.948, 9.789], [8.16, 8.385, 6.368], [7.016, 1.159, 10.94], [7.982, 3.71, 15.638], [10.125, 0.452, 6.317], [8.85, 5.644, 6.858], [3.688, 2.959, 13.489], [0.329, 9.528, 6.407], [2.024, 7.944, 10.072], [4.987, 1.571, 8.283], [2.572, 2.664, 11.052], [1.765, 6.958, 12.456], [9.874, 1.693, 7.289], [10.415, 1.312, 11.406], [7.815, 8.625, 11.952], [2.157, 7.042, 5.509], [6.302, 6.474, 12.063], [6.424, 7.966, 11.428], [0.001, 6.301, 10.503], [8.061, 5.811, 13.971], [5.635, 9.435, 7.699], [4.702, 1.822, 6.691], [6.578, 3.609, 8.585], [3.113, 8.473, 7.562], [1.53, 6.601, 10.907], [10.256, 0.292, 13.933], [1.97, 3.516, 8.597], [2.749, 3.847, 9.982], [10.328, 1.296, 8.774], [8.047, 4.34, 6.394], [5.385, 2.793, 9.316], [7.188, 3.207, 7.116], [5.518, 9.542, 6.086], [3.478, 2.16, 20.803], [10.477, 0.689, 22.196], [4.003, 9.301, 13.365], [6.973, 2.159, 20.807], [5.222, 4.647, 22.573], [5.228, 7.088, 22.624], [7.832, 1.156, 15.408], [5.229, 9.896, 22.569], [1.738, 8.573, 18.932], [10.442, 3.421, 17.05], [8.888, 8.937, 18.903], [3.516, 9.885, 18.478], [3.539, 8.575, 16.956], [0.205, 9.829, 18.403], [10.474, 4.687, 20.616], [10.472, 7.411, 20.811], [10.482, 9.938, 20.612], [5.588, 2.398, 15.369], [1.73, 9.893, 22.567], [5.114, 7.281, 16.359], [3.474, 4.688, 20.617], [3.55, 4.716, 18.349], [10.475, 2.162, 20.81], [7.052, 9.579, 18.516], [5.23, 8.894, 19.088], [3.475, 7.408, 20.813], [8.723, 4.647, 22.571], [8.426, 3.503, 18.676], [6.979, 7.406, 20.804], [1.528, 2.24, 17.42], [1.914, 7.303, 16.85], [2.017, 8.972, 14.07], [1.729, 1.835, 22.619], [3.478, 0.689, 22.194], [6.781, 5.117, 18.557], [8.721, 7.091, 22.631], [1.346, 5.946, 18.187], [7.344, 0.892, 17.892], [4.614, 0.69, 17.555], [3.481, 9.933, 20.612], [6.976, 5.941, 22.2], [8.724, 3.277, 21.098], [5.231, 3.665, 18.915], [4.644, 7.688, 14.563], [6.437, 8.961, 16.702], [2.221, 1.197, 15.722], [6.974, 0.691, 22.198], [8.725, 8.527, 21.095], [8.462, 6.126, 18.889], [1.723, 4.643, 22.572], [8.729, 9.9, 22.564], [6.756, 5.854, 16.411], [10.018, 5.102, 18.229], [1.724, 8.524, 21.095], [0.735, 9.138, 16.537], [1.921, 3.448, 19.008], [5.021, 10.388, 14.558], [5.223, 1.84, 22.626], [5.224, 3.279, 21.098], [5.228, 8.525, 21.097], [1.719, 7.086, 22.625], [6.976, 9.937, 20.615], [10.47, 5.939, 22.201], [5.967, 0.512, 16.097], [3.51, 6.017, 16.706], [1.726, 3.277, 21.096], [3.472, 5.939, 22.203], [3.16, 3.359, 16.788], [8.723, 1.84, 22.625], [6.976, 4.684, 20.616], [8.674, 2.262, 17.017], [5.163, 6.206, 18.516], [2.388, 5.291, 10.573], [1.167, 10.311, 15.083], [10.174, 0.966, 17.352], [8.485, 9.194, 13.765], [8.221, 2.045, 10.333], [1.327, 6.689, 15.086], [3.741, 2.563, 15.227], [1.851, 0.63, 18.623], [9.171, 2.694, 13.354], [7.259, 2.47, 13.94], [7.149, 0.91, 12.534]]}, "structure_after_r2SCAN": {"cell_angstrom": [10.5, 10.5, 28.0], "elements": "Si O O O O Si Si O O O Si O Si O O Si Si O Si Si O O O O O O O Si O O Si O O O O O O O Si O Si Si O O Si O Si O O O O Si O O O O Si O O O Si O O Si O O Si O O Si Si Si O Hf Hf O O O O O O O O Hf O Hf O O O O O Hf O Hf O Hf O O O O O Hf Hf O O Hf Hf O O O O O Hf Hf O O O O Hf Hf O O O O Hf Hf O O O O Hf Hf O O Hf Hf O Hf Hf O O O Hf O O Ga O Sn O O Ga O O Sn O", "tags": "00000101101101110010101010110010110000110110010101101101111000011010010022122212111111222121212112212111221211122211112212211211122222211221221111111111111", "positions_angstrom": [[2.89, 8.423, 5.945], [7.888, 6.806, 6.293], [8.286, 2.009, 7.271], [9.665, 8.575, 5.797], [4.387, 8.602, 5.369], [8.045, 5.284, 15.392], [6.776, 9.222, 8.826], [4.292, 3.981, 9.559], [6.514, 3.939, 12.698], [8.072, 8.752, 7.962], [10.37, 1.924, 12.916], [9.759, 8.349, 13.714], [1.938, 3.24, 7.012], [7.06, 10.478, 9.78], [1.284, 2.575, 13.234], [9.407, 5.217, 9.984], [1.843, 8.073, 8.486], [3.144, 2.26, 6.532], [7.287, 5.325, 12.403], [1.388, 6.0, 6.487], [5.731, 2.067, 10.678], [4.971, 0.527, 5.78], [2.886, 0.501, 12.529], [1.742, 9.541, 5.587], [10.178, 3.767, 9.971], [8.966, 5.626, 8.481], [8.27, 5.182, 11.122], [0.758, 7.74, 13.752], [0.643, 9.047, 7.945], [0.4, 2.81, 6.708], [9.851, 2.178, 10.066], [2.182, 4.626, 6.249], [4.76, 8.668, 11.612], [9.298, 5.696, 16.274], [7.006, 9.18, 5.534], [5.868, 2.868, 6.224], [1.496, 6.551, 8.018], [10.315, 5.756, 6.189], [2.694, 2.096, 12.491], [6.536, 8.003, 9.872], [8.16, 8.385, 6.368], [7.098, 1.23, 10.765], [7.916, 3.595, 15.503], [10.125, 0.452, 6.317], [8.85, 5.644, 6.858], [3.793, 2.886, 13.365], [0.329, 9.528, 6.407], [2.03, 7.943, 10.076], [4.987, 1.571, 8.283], [2.572, 2.656, 10.974], [1.389, 7.063, 12.432], [9.874, 1.693, 7.289], [10.418, 1.414, 11.369], [7.404, 8.776, 12.333], [2.157, 7.042, 5.509], [6.238, 6.481, 12.016], [6.239, 8.003, 11.477], [-0.077, 6.378, 10.438], [8.04, 5.709, 13.831], [5.635, 9.435, 7.699], [4.702, 1.822, 6.691], [6.578, 3.609, 8.585], [3.113, 8.473, 7.562], [1.437, 6.635, 10.882], [10.242, 0.497, 13.788], [1.97, 3.516, 8.597], [2.733, 3.896, 9.967], [10.328, 1.296, 8.774], [8.047, 4.34, 6.394], [5.359, 2.821, 9.294], [7.188, 3.207, 7.116], [5.518, 9.542, 6.086], [3.43, 2.18, 20.575], [10.429, 0.709, 21.968], [3.799, 9.249, 13.181], [6.925, 2.179, 20.579], [5.174, 4.667, 22.344], [5.18, 7.108, 22.395], [7.808, 0.683, 14.887], [5.181, 9.916, 22.341], [1.696, 8.608, 18.69], [10.396, 3.422, 16.875], [8.835, 8.965, 18.666], [3.455, 9.881, 18.262], [3.499, 8.568, 16.742], [0.154, 9.882, 18.226], [10.426, 4.707, 20.387], [10.424, 7.431, 20.582], [10.435, 9.958, 20.383], [5.67, 2.297, 15.201], [1.682, 9.914, 22.338], [5.029, 7.229, 16.132], [3.427, 4.708, 20.389], [3.505, 4.744, 18.155], [10.427, 2.182, 20.581], [7.009, 9.581, 18.294], [5.188, 8.95, 18.844], [3.428, 7.428, 20.585], [8.675, 4.667, 22.343], [8.42, 3.449, 18.528], [6.932, 7.427, 20.576], [1.499, 2.273, 17.227], [1.843, 7.338, 16.696], [1.819, 9.021, 13.942], [1.682, 1.855, 22.391], [3.43, 0.709, 21.966], [6.714, 5.155, 18.359], [8.674, 7.111, 22.402], [1.282, 6.0, 18.033], [7.267, 0.858, 17.51], [4.477, 0.652, 17.178], [3.434, 9.953, 20.384], [6.928, 5.961, 21.972], [8.676, 3.297, 20.87], [5.19, 3.702, 18.677], [4.482, 7.708, 14.373], [6.404, 8.889, 16.467], [2.192, 1.256, 15.511], [6.926, 0.711, 21.97], [8.677, 8.547, 20.867], [8.426, 6.101, 18.703], [1.675, 4.663, 22.343], [8.682, 9.92, 22.335], [6.668, 5.767, 16.191], [10.008, 5.089, 18.101], [1.677, 8.544, 20.867], [0.694, 9.199, 16.372], [1.855, 3.506, 18.773], [5.078, 10.349, 14.122], [5.175, 1.86, 22.397], [5.177, 3.299, 20.87], [5.18, 8.545, 20.868], [1.671, 7.106, 22.397], [6.928, 9.957, 20.386], [10.423, 5.959, 21.973], [5.849, 0.326, 15.807], [3.41, 6.016, 16.497], [1.678, 3.297, 20.867], [3.425, 5.959, 21.974], [3.172, 3.36, 16.615], [8.676, 1.86, 22.397], [6.929, 4.705, 20.388], [8.642, 2.296, 16.926], [5.12, 6.263, 18.298], [2.311, 5.299, 10.65], [1.11, 10.383, 14.974], [10.12, 0.975, 17.111], [8.451, 9.87, 13.43], [8.258, 2.176, 10.222], [1.04, 6.791, 15.001], [3.784, 2.537, 15.109], [1.805, 0.667, 18.408], [9.127, 2.837, 13.278], [7.211, 2.503, 13.801], [7.378, 0.923, 12.356]]}, "run_times": ["melt and quench of 2 cells with the learned potential PET-MAD, 64 runs (155 atoms): 1,915 to 4,981 s each on 4 vCPUs (AMD EPYC, Intel Xeon).", "r²SCAN relaxation, 128 runs (155 atoms): 108 to 999 s each on 16 vCPUs (AMD EPYC, Intel Xeon).", "HSE06 single point, 4 runs (155 atoms): 549 to 798 s each on 16 vCPUs (AMD EPYC, Intel Xeon)."]}